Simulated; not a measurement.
{"formula": "Ba4Rh3Cu", "space_group": "Pmm2", "property": "Bader charges", "method": {"name": "r²SCAN, with Bader's analysis of the density", "program": "our DFT code", "known_error": "In our tests on over 100 crystals, our DFT code's and VASP's mean charges of an element differed by 0.01 e in the median, and by about 0.3 e at most, in perchlorates, where our DFT code's match a calculation with all the electrons."}, "notes": ["Sites are numbered by element in the order of the structure's list, and are given only where an element's atoms differ by 0.05 e or more.", "A Bader charge is not an oxidation state: in a salt it's usually smaller, and in an alloy it also counts how the atoms share the space.", "Our own script averages the atoms' charges, and gives any maximum of the density on a bond between two like atoms of a non-metal or metalloid to those atoms.", "Electrons between the atoms, as in an electride, count as an atom's unless the density has a maximum there."], "caution": "The crystal's structure or ground state is in some doubt; see the notes after the results.", "structure": {"cell": {"a": 4.664, "b": 4.797, "c": 10.805}, "sites": [["Ba", "1a", 0, 0, 0], ["Ba", "1b", 0, 0.5, 0.4932], ["Ba", "1c", 0.5, 0, 0.292], ["Ba", "1d", 0.5, 0.5, 0.7809], ["Rh", "1a", 0, 0, 0.6749], ["Rh", "1b", 0, 0.5, 0.1724], ["Rh", "1c", 0.5, 0, 0.6005], ["Cu", "1d", 0.5, 0.5, 0.1005]], "relaxed_in": "r²SCAN", "starting_structure": "a calculated one from the Alexandria database"}, "values": {"mean_charges_e": {"Ba": 1.08, "Rh": -1.2, "Cu": -0.71}, "charges_of_unlike_sites_e": {"Ba1": 1.04, "Ba2": 1.09, "Ba3": 1.09, "Ba4": 1.1, "Rh1": -1.13, "Rh2": -1.35, "Rh3": -1.13}, "mean_basin_volumes_Å3": {"Ba": 30.6, "Rh": 31.3, "Cu": 25.6}}, "ground_state": {"method": "r²SCAN", "program": "our DFT code", "energy_above_hull_meV_per_atom": 29, "magnetic_order": "ferromagnetic", "kind_of_order_is_decided_in_this_method": false}, "notes_on_the_results": {"notes": ["The remaining notes are on the crystal's structure and ground state.", "The magnetic order is undecided, since the lowest states are too close to rank with confidence. DFT often gives a metal weak moments that the real one lacks, so this one's may not be real."]}, "run_times": {"this_property": ["Our DFT code, r²SCAN single point with Bader charges (8 atoms, 432 k-points, spin-polarised): 69 s on 16 vCPUs (AMD EPYC)."]}}